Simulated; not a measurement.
{"property": "capture of carriers at a defect's level", "host": "wurtzite GaN", "formula": "GaN", "space_group": "P6_3mc", "defect": "Ca on a site of Ga next to Fe on a site of Ga", "symbol": "Ca_Ga–Fe_Ga", "level": "(0/-1)", "series": ["Capture at the levels of Ca_Ga–Fe_Ga in wurtzite GaN", "Capture at the (0/-1) level of Ca_Ga in wurtzite GaN, alone and with a neighbouring defect", "Capture at the (0/-1) level of Fe_Ga in wurtzite GaN, alone and with a neighbouring defect"], "method": "Every value is calculated by DFT, and not measured, in our plane-wave PAW DFT code. Each is under its method's name: the screened hybrid HSE06; DD-r²SCAN, which is r²SCAN with a share of 1/ε∞ = 0.184 of unscreened exact exchange; the middle-range hybrid HISS; or plain r²SCAN, whose gap is too narrow. The cell has 156 sites, on r²SCAN's lattice, with one mean-value k-point and smooth cutoffs centred on 480 eV (HSE06 and HISS) and 510 eV (DD-r²SCAN and r²SCAN). Each charge's start came from a search of many sites, shapes and spins in r²SCAN and HSE06, on an earlier build. HSE06 relaxed those starts. To find two states that a downhill path joins, one charge's structure is then given the other charge and relaxed. Each method relaxed both states at those spins, and followed each along the line through the minima, with closed shells kept unpolarised. Lower electronic states were searched for at both minima's structures, and not at the other points. The points take a looser SCF tolerance than the default, which moved a test's energy by under 0.2 meV. Where the carrier leaves its orbital on the defect, the difference of the two curves is extended as a straight line. Levels have Kumagai and Oba's correction (Phys. Rev. B 89, 195205), and count from that method's own band edges. The ions beyond the cell are added, as a second vibration that a point charge displaces, to the relaxation energies, Huang–Rhys factors, light, barriers and cross-sections. Cross-sections follow Alkauskas, Yan and Van de Walle (Phys. Rev. B 90, 075202), on each method's anharmonic curves. All take HSE06's electron–phonon coupling with the bands within 26 meV of the edge, uncorrected for the cell's charge, and a point charge's Sommerfeld factor at HSE06's harmonic mean mass. That analysis is by our own code. There is no spin–orbit coupling, dispersion term, vibrational entropy or narrowing of the gap by vibrations.", "lab_check": {"result": "This kind missed most of the marks that were set before it was compared with measurements. Only its levels passed. The figures are HSE06's, mostly for Si, Ge and GaN, and no gate oxide or silicon nitride was checked.", "levels": "Passed in HSE06 and DD-r²SCAN, and missed in the other two. 55 of 57 were found, and missed by 0.13 eV on average (10% of the gap), and by up to 0.67. DD-r²SCAN's missed by 0.13, HISS's by 0.18 and r²SCAN's by 0.28. Differences within a host missed by 0.14 eV, which is 90% of their mean size, though those over 0.2 eV had the right sign in 93% of pairs. The only three in oxides (Ga₂O₃ and ZnO) were all about 0.4 eV too shallow (34 to 71% of their depth). HSE06's gaps of GaN and AlN are 8% too narrow, and the other hybrids' 5 to 16% too wide. Oxides' gaps may be further off.", "relaxation_energies": "Missed. 20 were too large by 0.17 eV on average (53% of the measured mean), as an offset and not a factor, and the other hybrids' were larger still. In GaN about 0.07 eV of that comes from how the measured ones are defined. Changes within a host were good to 28%, and those over 0.1 eV had the right sign in 96% of pairs. Ten phonon energies were 37% too low, largely as they leave out the ions beyond the cell.", "light": "Missed. All 16 energies were too low, by 0.45 eV on average (17%; DD-r²SCAN's missed by 12% and HISS's by 11%) and by up to 1.3 in ZnO, though changes over 0.2 eV within a host all had the right sign. Ten widths in GaN were within 11% on average, but their order was unreliable.", "cross_sections": "Missed badly. 30 of 44 got a value. The 16 that release under three times their relaxation energy were off by a median factor of 10, and by up to 10⁵. The other 14 were off by a median factor of about 6,000, and by up to 10¹⁰ or more, nearly all too low, as were all 7 at attractive centres.", "barriers": "Missed. The cross-sections' own had a value for only 11, which missed by 0.02 eV on average, or as much as their size. Of the 16 classical barriers on the curves, 8 were under 0.1 eV, and the rest were 0.12 to 2.3 eV. So a high barrier or a small cross-section here doesn't show that the real capture is slow."}, "known_error": "A random sample, of 69 levels of 25 defects, was repeated in HSE06 in a cell about twice as large, at one k-point. In gaps over 2 eV the levels moved by 0.3% of the gap on average, the relaxation energies by 1.5% of their mean and the barriers by 5% of theirs. In narrower gaps those were 1.3%, 7% and 27%, the last mostly in a few cases. Cross-sections typically moved under twofold, but at worst by over 10⁵ (in Ge). By the later, fuller set of those repeats, about one in nine distances between the minima, and one in seven Huang–Rhys factors, moved by 10% or more. Searching 26 crossings in all coordinates changed their barriers by about 20% of their mean, and lowered 5 by over 0.1 eV. In a small cell, VASP's HSE06 repeated 172 sums of the two relaxation energies to 0.3% of their mean in the wider gaps, and to 0.5% in the narrower. In one more it ended in another electronic state, and was 55% higher. A barrier that rests on an extended curve is rough. Searching 61 defects again, with three times the random moves, found a lower state at 7 of their 183 stable charges (4%).", "definitions": "Q is the mass-weighted distance along the straight line from the higher charge's minimum (x = 0) to the lower's (x = 1). A charge's relaxation energy is its energy at the other's structure above its own minimum. Its phonon energy is from the cell's curvature along Q about that minimum, and its Huang–Rhys factor counts the phonons in its relaxation. A barrier on the curves is the least classical energy at which the two states meet, with the carrier at its band's edge. Tunnelling or a crossing off the line can make a real activation energy far lower, and a repulsive centre's field adds to it. Marcus's is (released − λ)²/4λ, for the mean relaxation energy λ, where the two are within twofold. A capture is inverted if it releases more than the final charge's relaxation energy. Light's energies are vertical ones, between the level and that band's edge. They're given where they lie in the gap and both charges keep the carrier on the defect, and don't show that it glows. A width is at half height, for a Gaussian. It takes one vibration along the line for all those in the cell, and so is narrower than they would give wherever soft and stiff ones both take part. A cross-section is for direct capture by many phonons alone, into one final structure, and is the coefficient over √(3kT/m), with the density-of-states mass. It leaves out capture through excited or hydrogen-like states, other vibrations, Auger capture and light, so a real one can be far larger. The carrier is taken to be in its band, though many oxides trap holes by themselves. A host's atom between the sites, with an empty site beside it, has sometimes just swung aside by about 1 Å, with its bonds whole. A small v is a vacancy.", "band_gap_eV": {"HSE06": 3.21, "DD-r²SCAN": 3.69, "HISS": 4.06, "r²SCAN": 2.36}, "level_above_valence_band_eV": {"HSE06": 0.75, "DD-r²SCAN": 0.92, "HISS": 0.92, "r²SCAN": 0.71}, "distance_between_the_minima_u½Å": {"HSE06": 1.17, "DD-r²SCAN": 1.14, "HISS": 1.5, "r²SCAN": 1.2}, "longest_move_of_an_atom_Å": {"HSE06": 0.12, "DD-r²SCAN": 0.09, "HISS": 0.1, "r²SCAN": 0.13}, "part_of_each_relaxation_energy_from_ions_beyond_the_cell_eV": 0.14, "states": [{"charge": 0, "net_spin_μB": 4, "structure_in_HSE06": "One Ca lies on a 4-fold site of Ga, with 4 N at 2.21 to 2.28 Å. One Fe lies on a 4-fold site of Ga, with 4 N at 1.82 to 1.95 Å. Those two atoms are 3.15 Å apart.", "relaxation_energy_eV": {"HSE06": 0.43, "DD-r²SCAN": 0.42, "HISS": 0.53, "r²SCAN": 0.41}, "phonon_energy_meV": {"HSE06": 43, "DD-r²SCAN": 43, "HISS": 38, "r²SCAN": 42}, "Huang_Rhys_factor": {"HSE06": 8.3, "DD-r²SCAN": 8.0, "HISS": 12.0, "r²SCAN": 8.0}}, {"charge": -1, "net_spin_μB": 5, "structure_in_HSE06": "One Ca lies on a 4-fold site of Ga, with 4 N at 2.22 to 2.24 Å. One Fe lies on a 4-fold site of Ga, with 4 N at 1.89 to 2.00 Å. Those two atoms are 3.17 Å apart.", "relaxation_energy_eV": {"HSE06": 0.52, "DD-r²SCAN": 0.46, "HISS": 0.57, "r²SCAN": 0.51}, "phonon_energy_meV": {"HSE06": 48, "DD-r²SCAN": 46, "HISS": 41, "r²SCAN": 45}, "Huang_Rhys_factor": {"HSE06": 9.4, "DD-r²SCAN": 8.5, "HISS": 12.0, "r²SCAN": 9.6}}], "electron_capture": {"reaction": "Ca_Ga–Fe_Ga(0) + e⁻ → Ca_Ga–Fe_Ga(-1)", "centre": "neutral", "energy_released_eV": {"HSE06": 2.46, "DD-r²SCAN": 2.78, "HISS": 3.14, "r²SCAN": 1.65}, "barrier_on_the_curves_eV": {"HISS": "over 2.5"}, "Marcus's_barrier_eV": {"HSE06": 2.09, "DD-r²SCAN": "over 2.5", "HISS": "over 2.5", "r²SCAN": 0.77}, "emitted_light_eV": {"HSE06": 1.95, "DD-r²SCAN": 2.31, "HISS": 2.57, "r²SCAN": 1.15}, "its_width_at_0_K_eV": {"HSE06": 0.43, "DD-r²SCAN": 0.4, "HISS": 0.41, "r²SCAN": 0.42}, "absorbed_light_that_frees_the_carrier_eV": {"HSE06": 2.89, "DD-r²SCAN": 3.19, "HISS": 3.67, "r²SCAN": 2.06}, "doubts_on_the_cross_section": "In HSE06 the capture releases over three times its relaxation energy, where one vibration gives far too little, and other routes usually take over.", "direct_multiphonon_cross_section_at_300_K_cm²": {"HSE06": "under 1e-24", "DD-r²SCAN": "under 1e-24", "HISS": "under 1e-24", "r²SCAN": 4.2e-21}, "in_HSE06": {"coupling_eV_per_u½Å": 0.0068, "coupling_taken_at": "Ca_Ga–Fe_Ga(-1)", "Sommerfeld_factor_at_300_K": 1.0}}, "hole_capture": {"reaction": "Ca_Ga–Fe_Ga(-1) + h⁺ → Ca_Ga–Fe_Ga(0)", "centre": "attractive", "energy_released_eV": {"HSE06": 0.75, "DD-r²SCAN": 0.92, "HISS": 0.92, "r²SCAN": 0.71}, "barrier_rests_on_an_extended_curve_in": "HSE06, DD-r²SCAN, HISS and r²SCAN", "barrier_on_the_curves_eV": {"HSE06": 0.07, "HISS": 0.08, "r²SCAN": 0.07}, "Marcus's_barrier_eV": {"HSE06": 0.04, "DD-r²SCAN": 0.13, "HISS": 0.06, "r²SCAN": 0.03}, "emitted_light_eV": {"HSE06": 0.32, "DD-r²SCAN": 0.5, "HISS": 0.39, "r²SCAN": 0.3}, "its_width_at_0_K_eV": {"DD-r²SCAN": 0.36}, "absorbed_light_that_frees_the_carrier_eV": {"HSE06": 1.27, "DD-r²SCAN": 1.38, "HISS": 1.49, "r²SCAN": 1.22}, "doubts_on_the_cross_section": "A value over 3.2e-14 cm² passes what s-wave scattering allows at 300 K, so it only shows that the capture is very fast.", "direct_multiphonon_cross_section_at_300_K_cm²": {"HSE06": 6.2e-14, "DD-r²SCAN": 1e-14, "HISS": 6.4e-14, "r²SCAN": 6.9e-14}, "its_range_among_the_hybrids_in_decades": 0.8, "in_HSE06": {"coupling_eV_per_u½Å": 0.059, "coupling_taken_at": "Ca_Ga–Fe_Ga(0)", "Sommerfeld_factor_at_300_K": 12.0, "coefficient_at_300_K_cm³_per_s": 6.2e-07, "cross_section_cm²": {"150 K": 1e-13, "450 K": 5.1e-14}, "its_activation_energy_near_300_K_eV": -0.01}}, "agreement_between_methods": {"the_level_lies": {"in the gap's lower half": "HSE06, DD-r²SCAN, HISS and r²SCAN"}, "the_lower_barrier_on_the_curves_is": {"the hole's": "HSE06, DD-r²SCAN, HISS and r²SCAN"}, "the_electron's_capture_is": {"inverted": "HSE06, DD-r²SCAN, HISS and r²SCAN"}, "the_hole's_capture_is": {"inverted": "HSE06, DD-r²SCAN, HISS and r²SCAN"}, "range_of_λ_among_the_hybrids_as_percent_of_its_mean": 22}, "atoms_in_HSE06": {"orbital_that_takes_the_carrier": "By Löwdin's projections at x = 0.5 and one k-point, which can make like atoms differ, it has 39% on N1 (mostly p), 14% on Fe1 (mostly d), 10% on N2 (mostly p), 9% on N3 (mostly p) and 5% on N4 (mostly p), and 3% on the half of the atoms that is furthest from the defect.", "bonds_and_near_distances_that_change_most_Å_from_0_to_-1": ["N1–Fe1 1.819 → 1.890", "N1–Ga1 1.960 → 1.896", "N1–Ga2 1.959 → 1.895", "N4–Fe1 1.947 → 2.004", "N2–Fe1 1.917 → 1.969", "N1–Ca1 2.276 → 2.226"], "columns": "atom | place at x = 0, in Å from the defect's middle | move to x = 1, in Å | moments at x = 0 and 1, in μB | Bader charges likewise", "nearest_atoms": ["Ca1 | 0.79 -0.46 1.28 | 0.04 -0.02 0.01 | 0.00 0.02 | 1.47 1.46", "Fe1 | -0.79 0.46 -1.28 | 0.00 0.00 0.01 | 3.58 4.01 | 1.59 1.58", "N1 | -1.07 0.61 0.51 | 0.06 -0.03 0.10 | -0.09 0.23 | -1.45 -1.68", "N2 | -2.35 -0.51 -1.86 | -0.04 -0.01 -0.04 | 0.09 0.14 | -1.60 -1.68", "N3 | -0.73 2.28 -1.86 | -0.01 0.04 -0.04 | 0.10 0.15 | -1.60 -1.68", "N4 | 0.83 -0.47 -1.83 | 0.05 -0.03 0.01 | 0.12 0.13 | -1.64 -1.69", "N5 | 2.65 0.55 0.64 | 0.02 0.01 0.00 | -0.01 0.00 | -1.74 -1.74", "N6 | 0.85 -2.57 0.64 | 0.00 -0.03 0.00 | -0.01 0.00 | -1.74 -1.74", "N7 | 0.84 -0.49 3.52 | 0.00 0.00 0.02 | 0.00 0.00 | -1.74 -1.74", "Ga1 | -0.80 2.36 1.35 | 0.01 -0.06 0.00 | 0.01 0.03 | 1.68 1.68", "Ga2 | -2.45 -0.50 1.35 | 0.05 0.02 0.00 | 0.02 0.03 | 1.68 1.68"]}, "curves_in_HSE06": {"columns": "x | Q in u½Å | the cell's energy in eV above its own minimum, of Ca_Ga–Fe_Ga(0) | of Ca_Ga–Fe_Ga(-1). Brackets mark a point that the curve leaves out, as one charge's electrons are changing their state there or before it, and a dash one that wasn't obtained.", "points": ["-2.81 | -3.29 | 2.606 | 5.407", "-2.09 | -2.45 | 1.408 | 3.568", "-1.39 | -1.63 | 0.609 | 2.139", "-0.69 | -0.80 | 0.145 | 1.064", "0.00 | 0.00 | 0.000 | 0.373", "0.25 | 0.29 | 0.018 | 0.210", "0.50 | 0.59 | 0.073 | 0.093", "0.75 | 0.88 | 0.163 | 0.023", "1.00 | 1.17 | 0.286 | 0.000", "1.61 | 1.89 | (0.668) | 0.139", "2.28 | 2.66 | – | 0.598", "2.96 | 3.46 | – | 1.396", "3.68 | 4.31 | – | 2.594"]}, "host_crystal": {"primitive_cell_Å": ["3.1839 0.0000 0.0000", "-1.5920 2.7574 0.0000", "0.0000 0.0000 5.1846"], "supercell_matrix": [[3, -1, 1], [-2, -3, 2], [1, -2, -2]], "nearest_image_Å": 12.6, "means_over_directions_in_r²SCAN": {"optical_permittivity": 5.43, "static_permittivity": 9.95, "mean_longitudinal_optical_phonon_meV": 91}, "masses_of_one_band_and_valley_in_HSE06": {"electron": {"density_of_states": 0.2, "harmonic_mean": 0.2}, "hole": {"density_of_states": 1.4, "harmonic_mean": 0.51}}}, "run_times": ["HSE06 relaxation and search for lower electronic states in our DFT code, 3 runs (156 atoms): 32 to 40 s each on one H100.", "HSE06 in our DFT code: both charges' relaxations, the points of both curves, and the searches for lower electronic states (156 atoms): 224 s on one H100.", "HSE06 relaxation of the perfect supercell, and band edges in the primitive cell, in our DFT code (156 atoms): 19 s on one H200.", "HSE06 electron–phonon couplings with the band edges in our DFT code (156 atoms): 164 s on one H100.", "DD-r²SCAN in our DFT code: both charges' relaxations, the points of both curves, and the searches for lower electronic states (156 atoms): 303 s on one H100.", "DD-r²SCAN relaxation of the perfect supercell, and band edges in the primitive cell, in our DFT code (156 atoms): 17 s on one H200.", "HISS in our DFT code: both charges' relaxations, the points of both curves, and the searches for lower electronic states (156 atoms): 309 s on one H100.", "HISS relaxation of the perfect supercell, and band edges in the primitive cell, in our DFT code (156 atoms): 28 s on one H200.", "r²SCAN in our DFT code: both charges' relaxations, the points of both curves, and the searches for lower electronic states (156 atoms): 1,292 s on 32 vCPUs (Intel Xeon 6975P-C).", "r²SCAN relaxation of the perfect supercell, and band edges in the primitive cell, in our DFT code (156 atoms): 12 s on one H200."]}